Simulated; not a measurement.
{"formula": "PbS", "space_group": "Fm-3m", "property": "the thermal expansion, the Grüneisen parameter, and the volume and bulk modulus when warm", "method": {"name": "quasi-harmonic phonons, starting from the crystal as relaxed in r²SCAN+rVV10", "program": "The DFT code; the learned potential PET-OMAD; the learned potential PET-MAD; the learned potential PET-OMat", "settings": {"functional": "PBEsol", "axes": false}, "run_in": "PBEsol", "by_quantity": ["bulk modulus: PBEsol, Reuss's bound at 300 K, on the crystal relaxed again in that", "Grüneisen parameter, linear thermal expansion: PBEsol, quasi-harmonic to first order, at 300 K, on the crystal relaxed again in that", "heat capacity: PBEsol, quasi-harmonic to first order, at constant pressure, with the electrons' part, if any, at 300 K, on the crystal relaxed again in that"], "in_general": "Phonons at a few wavevectors are calculated with the crystal pulled and pushed, after relaxing it in the chosen functional. Grüneisen's relation gives the expansion, at the volume of 0 K. Further anharmonicity and magnetic disorder are left out. For 50 simple crystals at 300 K, PBEsol and r²SCAN were typically 5–10% off measurement, and one time in ten a quarter off (Adachi, 2009; Corruccini and Gniewek, 1961; others). The DFT code gives the forces and stresses. Our own scripts take the compliance and the phonons by finite differences, and sum over the modes. Learned potentials, on structures that they relaxed, usually guide the choice of wavevectors and swelling.", "caveats": ["Learned potentials only chose its wavevectors and screened its stability.", "Here the full approximation takes each frequency as a straight line in the strain. In our test on seven cubic crystals, a fifth to a third of its rise over the first-order value came from that simplification.", "This first-order formula was chosen here over the full quasi-harmonic one because it matched measured expansions better, and this crystal may have been among those compared."]}, "caution": "Some of these results are doubtful; see the notes after them.", "values": {"mean_linear_thermal_expansion_at_300_K_by_PBEsol_in_10⁻⁶/K": 19.9, "mean_linear_thermal_expansion_from_300_to_1000_K_by_PBEsol_in_10⁻⁶/K": null, "mean_Grüneisen_parameter_at_300_K_by_PBEsol": 2.27, "thermal_pressure_coefficient_at_300_K_by_PBEsol_in_MPa/K": 3.53, "Reuss_bulk_modulus_at_300_K_by_PBEsol_in_GPa": "56.1 (and 60.0 at 0 K without vibrations)", "heat_capacity_at_constant_pressure_at_300_K_by_PBEsol_in_J/(K·mol_of_atoms)": 25.2, "volume_at_300_K_with_vibrations_by_PBEsol_in_Å³_per_atom": "26.17 (and 25.68 without them)", "mean_linear_thermal_expansion_at_300_K_in_the_full_quasi-harmonic_approximation_by_PBEsol_in_10⁻⁶/K": null, "share_of_the_positive_part_of_the_expansion_at_300_K_that_modes_with_a_negative_Grüneisen_parameter_cancel_by_PBEsol_in_%": 0}, "structure": {"cell": {"a": 5.941}, "sites": [["Pb", "4a", 0, 0, 0], ["S", "4b", 0.5, 0.5, 0.5]], "relaxed_in": "r²SCAN+rVV10", "starting_structure": "a measured one from the Crystallography Open Database"}, "notes_on_the_results": {"notes": ["Thermal expansion, quasi-harmonic to first order, in the DFT code with PBEsol, after relaxing the crystal again in that method, to 25.68 Å³ per atom. The phonons are frozen waves at 12 special wavevectors, in supercells of up to 12 atoms, with the crystal pulled and pushed by up to 0.8%. The wavevectors were chosen by the learned potentials PET-OMAD and PET-MAD, which give 24.1 and 28.5 × 10⁻⁶/K for the mean coefficient, on structures that the potentials relaxed and DFT didn't. To judge by them, this set may miss the mean coefficient by 1.4 × 10⁻⁶/K.", "At 300 K the mean linear coefficient is 19.9 × 10⁻⁶/K. The mean coefficient is 16.4 at 100 K, 19.3 at 200 K, 20.1 at 400 K, 20.3 at 500 K and 20.4 at 700 K. By 1000 K its mean length has changed by over 1.7%, beyond which this first-order theory isn't trusted. At face value, and if the crystal stays solid, it gives 20.4 at 1000 K, 20.4 at 1300 K and an average of 20.3 from 300 to 1000 K, which isn't counted as a result. The modes and the stiffness are kept as at 0 K, so a real crystal's coefficient usually rises further when hot.", "At 300 K the coefficient is the mean Grüneisen parameter, 2.27, times the heat capacity, 1.55 J/(K cm³), over three times the bulk modulus, 59.1 GPa by Reuss's bound, all at the volume that zero-point motion gives at 0 K. The first two multiply to the thermal pressure coefficient, by which the pressure rises at fixed volume: 3.53 MPa/K. The full quasi-harmonic approximation, which lets the crystal soften as it swells, gives 23.1 × 10⁻⁶/K, which differs by over 15%, and so isn't counted as a result. In our test on alkali halides it was, in PBEsol, 30 to 60% above measurement, and in r²SCAN 10 to 25%, while the first-order value was within 10% in both. Here the full approximation takes each frequency as a straight line in the strain. In our test on seven cubic crystals, a fifth to a third of its rise over the first-order value came from that simplification.", "The lower half of the modes, at 58 cm⁻¹ on average and with 97% of their kinetic energy on Pb, have a Grüneisen parameter of 2.11, and add 9.5 × 10⁻⁶/K to the mean coefficient. For the upper half (168 cm⁻¹, 97% on S) those are 2.44 and 10.4. In our test, a finer set of wavevectors typically moved such a parameter by under 0.1, but by up to 0.4, and a frequency by up to 6%. No mode at these wavevectors has a negative Grüneisen parameter.", "Zero-point motion changes the static crystal's volume by +0.47%, and warming to 300 K by a further +1.43%, which makes 26.17 Å³ per atom. That takes the bulk modulus from the static crystal's 60.0 GPa to 56.1. The heat capacity at 300 K is 24.2 J/(K·mol of atoms) at constant volume, and 25.2 at constant pressure.", "The calculated modes' frequencies follow, in cm⁻¹ at the volume of 0 K, with each one's Grüneisen parameter under an even pressure in brackets. At q = (1/6, 1/6, 1/6), which stands for 3.7% of the zone: 2 × 29 (3.69), 51 (1.12), 2 × 134 (3.46), 222 (1.15). At L, which stands for 1.9% of the zone: 2 × 53 (2.83), 106 (1.17), 2 × 195 (1.87), 231 (1.19). At q = (1/3, 0, 0), which stands for 3.7% of the zone: 2 × 25 (0.21), 67 (2.13), 2 × 96 (6.18), 218 (1.14). At q = (1/2, 1/6, 1/6), which stands for 11.1% of the zone: 39 (2.21), 42 (2.47), 79 (1.50), 140 (3.15), 159 (2.57), 218 (1.25). At q = (2/3, 1/3, 1/3), which stands for 14.8% of the zone: 50 (2.73), 53 (2.72), 94 (1.02), 180 (2.07), 180 (2.09), 218 (1.30). At q = (1/2, 1/2, 1/6), which stands for 11.1% of the zone: 49 (2.05), 51 (3.07), 94 (1.24), 151 (2.70), 191 (1.89), 224 (1.25). At q = (1/3, 1/3, 0), which stands for 7.4% of the zone: 35 (0.39), 42 (3.57), 79 (1.52), 111 (4.79), 175 (2.17), 226 (1.20). At q = (5/6, 1/6, 1/6), which stands for 11.1% of the zone: 44 (2.43), 51 (2.48), 69 (1.28), 136 (2.79), 136 (3.11), 169 (1.94). At X, which stands for 1.9% of the zone: 2 × 41 (1.84), 57 (5.58), 2 × 99 (5.01), 103 (0.65). At q = (2/3, 1/3, 0), which stands for 14.8% of the zone: 46 (1.26), 49 (2.97), 84 (1.43), 114 (4.21), 174 (2.10), 206 (1.41). At q = (5/6, 1/2, 1/6), which stands for 11.1% of the zone: 51 (2.81), 53 (2.40), 82 (1.00), 141 (2.82), 152 (2.40), 207 (1.48). At q = (1, 1/3, 0), which stands for 7.4% of the zone: 49 (2.03), 57 (3.51), 65 (1.79), 111 (4.05), 115 (3.10), 189 (1.77). Here q is in the reciprocal axes of the conventional cell.", "In DFT the crystal is stable at the wavevectors that were calculated, near the volume that zero-point motion gives it, and hasn't been tested elsewhere. It is stable throughout the zone in the learned potentials PET-OMAD, PET-MAD and PET-OMat, on structures that the potentials relaxed and DFT didn't. Left out are defects, melting and other changes of phase, and any anharmonicity beyond the modes' shift with strain."], "on_the_method": {"caveats": ["The full quasi-harmonic approximation, which lets the crystal soften as it swells and here, as a simplification, takes each frequency as a straight line in the strain, gives 23.1 × 10⁻⁶/K, which differs by over 15%, and so isn't counted as a result. In our test on alkali halides it was, in PBEsol, 30 to 60% above measurement, and in r²SCAN 10 to 25%, while the first-order value was within 10% in both.", "For the upper half (168 cm⁻¹, 97% on S) those are 2.44 and 10.4. In our test, a finer set of wavevectors typically moved such a parameter by under 0.1, but by up to 0.4, and a frequency by up to 6%."]}}, "run_times": {"this_calculation": ["PBEsol single point, 14 runs: from 1 s (2 atoms, 1,024 k-points) to 17 s (4 atoms, 480 k-points) on 4 vCPUs (Intel Xeon), summing to 76 s.", "PBEsol single point, 32 runs (12 atoms): from 9 s (160 k-points) to 35 s (200 k-points, 532 eV cutoff) on 16 vCPUs (Intel Xeon), summing to 8.1 min.", "PBEsol relaxation (2 atoms, 7×7×7 k-mesh, 5 steps): 6 s on 4 vCPUs (Intel Xeon).", "The learned potential PET-OMAD, relaxation, and quasi-harmonic phonons in supercells (2-atom unit cell): 20 s on 4 vCPUs (Intel Xeon).", "The learned potential PET-MAD, relaxation, and quasi-harmonic phonons in supercells (2-atom unit cell): 25 s on 4 vCPUs (AMD EPYC).", "The learned potential PET-OMat, relaxation, and quasi-harmonic phonons in supercells (2-atom unit cell): 23 s on 4 vCPUs (AMD EPYC).", "Together these used 2.3 vCPU-hours."]}}